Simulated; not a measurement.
{"formula": "Cu3AsS", "space_group": "P2_1/m", "property": "relaxed structure and formation energy", "method": {"name": "r²SCAN", "program": "dft", "known_error": "On compounds other than oxides and halides in our tests, it missed measured formation enthalpies by 0.06 eV per atom and volumes by 1.6% on average. Its competing phases and elements may have used any of our builds. Put on one zero, their energies agreed within 0.13 meV per atom in nine of ten, but about one magnetic run in fifty ended in another state."}, "notes": ["A learned potential took the relaxation's first steps, and DFT finished it. No distortion of lower symmetry was looked for, except any that an order of spins or orbitals brings, so the crystal may be unstable against one.", "The hull is built from a list of measured and predicted phases of these elements, in the same method. Most of those were relaxed by a learned potential and then loosely by DFT, which in a few left the potential's cell as it was.", "In our tests the cohesive energies of 22 transition metals missed by 0.4 eV per atom on average, and a compound carries its elements' errors in proportion.", "The states at the Fermi level are averaged over about 0.1 eV.", "A label such as Cu1 counts that element's sites, in the structure's order.", "The formation energy is relative to fcc Cu, black As (not its usual form) and orthorhombic S₈.", "Our list of phases has no other structure of this formula, so none was compared."], "structure": {"cell": {"a": 5.595, "b": 3.917, "c": 7.618, "beta": 92.28}, "sites": [["Cu", "2e", 0.0005, 0.25, 0.365], ["Cu", "2e", 0.4976, 0.25, 0.3702], ["Cu", "2e", 0.9706, 0.25, 0.8751], ["As", "2e", 0.2556, 0.25, 0.6328], ["S", "2e", 0.2415, 0.25, 0.1278]], "relaxed_in": "r²SCAN", "before_relaxation": {"source": "a calculated one from the Alexandria database", "space_group": "P2_1/m", "cell": {"a": 5.655, "b": 3.961, "c": 7.714, "beta": 93.17}, "sites": [["Cu", "2e", 0.0007, 0.25, 0.366], ["Cu", "2e", 0.4962, 0.25, 0.3735], ["Cu", "2e", 0.9723, 0.25, 0.8745], ["As", "2e", 0.2572, 0.25, 0.6352], ["S", "2e", 0.237, 0.25, 0.1315]]}}, "values": {"formation_energy_eV_per_atom": -0.087, "energy_above_hull_meV_per_atom": 56, "cohesive_energy_eV_per_atom": 3.59, "band_gap_eV": 0.0, "states_at_fermi_level_per_eV_per_atom": 0.44, "unenhanced_sommerfeld_coefficient_mJ_per_K2_per_mol_of_atoms": 1.03, "density_g_per_cm3": 5.93, "volume_Å3_per_atom": 16.68, "magnetic_order": "none", "dimensions_of_bonding": 3, "is_polar": false, "nearest_neighbours_Å": {"Cu–S": 2.29, "Cu–As": 2.4}, "neighbours": {"Cu1": "1 S at 2.30 Å, 3 As (2 at 2.43 and 1 at 2.44 Å) and 6 Cu at 2.69 to 2.84 Å [CuSAs₃ tetrahedron]", "Cu2": "1 S at 2.29 Å, 3 As (2 at 2.40 and 1 at 2.46 Å) and 4 Cu (3 at 2.78 and 1 at 2.82 Å) [CuSAs₃ tetrahedron]", "Cu3": "3 S (2 at 2.29 and 1 at 2.40 Å), 1 As at 2.49 Å and 4 Cu (2 at 2.69 and 2 at 2.74 Å) [CuS₃As tetrahedron, angles 101 to 118°]", "As": "7 Cu at 2.40 to 2.49 Å", "S": "5 Cu (3 at 2.29, 1 at 2.30 and 1 at 2.40 Å)"}, "lowest_mixture_of_other_formulas": [{"formula": "CuAsS", "space_group": "Pnma", "share_of_atoms": 0.6, "formation_energy_eV_per_atom": -0.239, "structure_is_from": "the Materials Project"}, {"formula": "Cu", "share_of_atoms": 0.4}], "energy_above_that_mixture_meV_per_atom": 56}, "notes_on_the_results": {"notes": ["Through its 3 As and 1 S, Cu1 shares edges with 6 Cu, and corners with 10 Cu (Cu–S/As–Cu 104 to 179°). Through its 3 As and 1 S, Cu2 shares edges with 4 Cu, and corners with 14 Cu (Cu–S/As–Cu 108 to 180°). Through its 1 As and 3 S, Cu3 shares edges with 4 Cu, and corners with 10 Cu (Cu–S/As–Cu 104 to 180°).", "No lower state came from starting with parallel spins."]}, "run_times": {"relaxation_and_ground_state": ["The learned potential PET-MAD, first guess at the structure, which DFT may not use (10 atoms): 19 s on 4 vCPUs (Intel Xeon).", "r²SCAN single point, 2 runs (10 atoms): 11 s (200 k-points, light settings) and 15 s (60 k-points, spin-polarised) on 4 vCPUs.", "r²SCAN single point, 3 runs (10 atoms): from 7 s (200 k-points, spin-polarised, light settings) to 13 s (540 k-points) on 16 vCPUs, summing to 32 s.", "r²SCAN relaxation (10 atoms, 224 k-points, 7 steps): 50 s on 16 vCPUs (Intel Xeon).", "r²SCAN single point with band energies (10 atoms, 280 k-points, bands at 386 k-points): 13 s on 16 vCPUs (AMD EPYC).", "Together these used 28 vCPU-minutes."]}}